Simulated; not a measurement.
{"formula": "Mg", "space_group": "R-3m", "property": "plasma frequency and Fermi velocity", "method": {"name": "r²SCAN", "program": "The DFT code and BoltzTraP2 26.3.1", "known_error": "In our tests on 28 metals, its plasma frequencies missed the measured ones by 13% in the median and were mostly too high, most of all in the magnets Fe and FeSn, at 1.7 and 2.6 times the measured."}, "notes": ["BoltzTraP2 interpolated the bands from 2101 irreducible k-points. The sums over the Fermi surface are at 300 K, without spin–orbit coupling. The plasma frequency is Drude's, unscreened. All electrons are taken to have one mean free path λ, which isn't calculated. Correlations that make electrons heavier are left out."], "values": {"plasma_frequency_eV": 7.43, "rms_fermi_velocity_1e5_m_per_s": 11.3, "resistivity_times_mean_free_path_1e-16_ohm_m2": 10.6, "lowest_plasma_frequency_eV": 7.2, "highest_plasma_frequency_eV": 7.87, "resistivity_times_mean_free_path_along_best_axis_1e-16_ohm_m2": 9.76, "resistivity_times_mean_free_path_along_worst_axis_1e-16_ohm_m2": 11.1}, "structure": {"cell": {"a": 3.179, "c": 23.267}, "sites": [["Mg", "3a", 0, 0, 0], ["Mg", "6c", 0, 0, 0.222]], "relaxed_in": "r²SCAN", "starting_structure": "a calculated one from the Alexandria database"}, "ground_state": {"method": "r²SCAN", "program": "dft", "energy_above_hull_meV_per_atom": 6, "magnetic_order": "none"}, "notes_on_the_results": {"notes": ["The plasma frequency is 7.20 eV in the ab plane and 7.87 along c, with a root mean square of 7.43. On their own k-mesh, these sums have 0.37 states per eV and atom at the Fermi level.", "The resistivity times λ is 11.1 × 10⁻¹⁶ Ω m² in the ab plane and 9.76 along c, with a harmonic mean of 10.6.", "The remaining notes are on the crystal's structure and ground state.", "The crystal's relaxation began in space group C2/m with 3 atoms in the primitive cell, and ended within 0.03 Å of the higher symmetry of space group R-3m.", "The crystal lies 6 meV per atom above another structure of this formula, a measured one (COD 9012001) in space group P6_3/mmc."]}, "run_times": {"this_property": ["r²SCAN single point with band energies, 4 runs (3 atoms, 720 k-points): from 11 s (bands at 304 k-points) to 15 s (bands at 814 k-points) on 4 vCPUs (Intel Xeon), summing to 51 s.", "r²SCAN single point with band energies (3 atoms, 720 k-points, bands at 2,101 k-points): 11 s on 16 vCPUs (Intel Xeon).", "BoltzTraP2, band interpolation and Boltzmann transport, 3 runs (3 atoms, 4 bands): from 9 s (304 irreducible k-points) to 27 s (2,101 irreducible k-points) on 4 vCPUs (AMD EPYC), summing to 46 s.", "Together these used 9.4 vCPU-minutes."]}}